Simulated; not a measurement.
{"formula": "C17H20O3", "space_group": "P-1", "property": "Bader charges", "method": {"name": "r²SCAN+rVV10, with Bader's analysis of the density", "program": "our DFT code", "known_error": "In our tests on over 100 crystals, our DFT code's and VASP's mean charges of an element differed by 0.01 e in the median, and by about 0.3 e at most, in perchlorates, where our DFT code's match a calculation with all the electrons."}, "notes": ["Sites are numbered by element in the order of the structure's list, and are given only where an element's atoms differ by 0.05 e or more.", "A Bader charge is not an oxidation state: in a salt it's usually smaller, and in an alloy it also counts how the atoms share the space.", "Our own script averages the atoms' charges, and gives any maximum of the density on a bond between two like atoms of a non-metal or metalloid to those atoms.", "The remaining notes are on the crystal's structure and ground state.", "In a crystal of molecules, the gap in r²SCAN+rVV10 was typically 35 to 45% narrower than by G₀W₀ in our tests."], "values": {"mean_charges_e": {"C": 0.17, "H": 0.03, "O": -1.19}, "charges_of_unlike_sites_e": {"C1": 0.02, "C2": 0.0, "C3": -0.03, "C4": -0.02, "C5": -0.02, "C6": -0.05, "C7": -0.02, "C8": 0.01, "C9": 1.63, "C10": -0.01, "C11": -0.02, "C12": 0.0, "C13": -0.02, "C14": 1.0, "C15": 0.03, "C16": 0.0, "C17": 0.4, "H1": 0.06, "H2": 0.0, "H3": 0.01, "H4": 0.03, "H5": 0.01, "H6": 0.0, "H7": 0.09, "H8": 0.01, "H9": 0.0, "H10": -0.01, "H11": 0.08, "H12": 0.0, "H13": 0.08, "H14": 0.08, "H15": 0.08, "H16": -0.01, "H17": 0.05, "H18": 0.01, "H19": 0.01, "H20": 0.07, "O1": -1.23, "O2": -1.15, "O3": -1.19}, "mean_basin_volumes_Å3": {"C": 8.7, "H": 6.6, "O": 16.8}}, "structure": {"cell": {"a": 6.091, "b": 10.521, "c": 11.271, "alpha": 70.77, "beta": 83.77, "gamma": 79.46}, "sites": [["C", "2i", 0.0224, 0.1133, 0.2606], ["C", "2i", 0.0134, 0.9318, 0.8518], ["C", "2i", 0.0926, 0.3477, 0.098], ["C", "2i", 0.0845, 0.6538, 0.3867], ["C", "2i", 0.0813, 0.658, 0.5995], ["C", "2i", 0.1483, 0.2939, 0.4028], ["C", "2i", 0.1444, 0.2967, 0.6163], ["C", "2i", 0.1848, 0.218, 0.2011], ["C", "2i", 0.2018, 0.6348, 0.2701], ["C", "2i", 0.1754, 0.9974, 0.3507], ["C", "2i", 0.196, 0.6298, 0.4956], ["C", "2i", 0.2169, 0.0709, 0.0735], ["C", "2i", 0.2599, 0.2723, 0.5115], ["C", "2i", 0.2861, 0.2649, 0.2938], ["C", "2i", 0.3581, 0.1155, 0.153], ["C", "2i", 0.4048, 0.9954, 0.2745], ["C", "2i", 0.452, 0.3989, 0.8377], ["H", "2i", 0.0278, 0.3248, 0.0223], ["H", "2i", 0.0651, 0.0324, 0.8202], ["H", "2i", 0.0421, 0.5897, 0.8652], ["H", "2i", 0.1334, 0.8504, 0.6951], ["H", "2i", 0.1115, 0.9012, 0.3771], ["H", "2i", 0.144, 0.8608, 0.9096], ["H", "2i", 0.1731, 0.6421, 0.6814], ["H", "2i", 0.2239, 0.4103, 0.0582], ["H", "2i", 0.2011, 0.1425, 0.9781], ["H", "2i", 0.188, 0.0194, 0.4379], ["H", "2i", 0.2286, 0.2766, 0.7018], ["H", "2i", 0.2917, 0.9715, 0.0648], ["H", "2i", 0.2779, 0.4014, 0.8224], ["H", "2i", 0.373, 0.5907, 0.4989], ["H", "2i", 0.4374, 0.2334, 0.5127], ["H", "2i", 0.459, 0.8997, 0.2535], ["H", "2i", 0.4902, 0.6898, 0.0834], ["H", "2i", 0.5077, 0.1553, 0.1045], ["H", "2i", 0.4629, 0.9908, 0.6748], ["H", "2i", 0.4749, 0.4916, 0.8548], ["O", "2i", 0.108, 0.6439, 0.1772], ["O", "2i", 0.4247, 0.6107, 0.2764], ["O", "2i", 0.4815, 0.2821, 0.2794]], "relaxed_in": "r²SCAN+rVV10", "starting_structure": "a measured one from the Crystallography Open Database"}, "ground_state": {"method": "r²SCAN+rVV10", "program": "our DFT code", "energy_above_hull_meV_per_atom": 153, "magnetic_order": "none"}, "notes_on_the_results": {"notes": ["The remaining notes are on the crystal's structure and ground state.", "Its volume ends 6% smaller than in the measured structure from which it began. The calculation leaves out thermal and zero-point expansion."]}, "run_times": {"this_property": ["Our DFT code, r²SCAN+rVV10 single point with Bader charges (80 atoms, 72 k-points): 35 s on 16 vCPUs (AMD EPYC)."]}}